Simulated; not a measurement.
{"formula": "AgZn2AlS4", "space_group": "I-42m", "property": "lattice thermal conductivity", "of": {"temperature_K": 600}, "method": {"name": "the phonons' Boltzmann equation with three-phonon, four-phonon and isotope scattering, and wave-like tunnelling between branches, on forces from r²SCAN", "program": "The DFT code, phono3py 4.13 and FourPhonon 1.3, with our own scripts for the force constants", "known_error": "In our test of r²SCAN near 300 K on 7 crystals with such strongly damped phonons, it was typically a factor of 1.4 from the measured value, and mostly too low."}, "notes": ["The crystal is taken as perfectly ordered, and any mixing of its elements on one kind of site, as in a solid solution, would usually lower the conductivity, and greatly if their masses differ widely.", "The conductivity is a mean over directions, for the perfect lattice as it is at 0 K, whether or not that survives to this temperature.", "The force constants were fitted to the forces in 140 randomly displaced supercells, with Born charges found by perturbation theory with r²SCAN.", "The strongest bonds set the cubic forces' share, which says little of a loosely held atom.", "The carriers' medians are weighted by the heat that each mode carries, and that of the free path needn't be the product of the other two. These medians follow whichever modes still carry the heat, so more scattering can raise them.", "Branches are counted from the lowest at each wavevector.", "The phonons' mesh has 1,210 wavevectors, and a listed mode's share of the heat is that of all its equivalent wavevectors together. The modes nearest Γ also stand for the longer waves that the mesh misses, so their shares, and those of the lowest frequencies, depend on the mesh. The four-phonon rates are sampled at random, so the lifetime and share of a mode that is scattered mostly that way can be far off.", "Tunnelling between branches is in the conductivity, and is left out of the shares of the heat and of the medians.", "The grains' walls are taken to scatter every phonon. The values by axis within one grain have the bulk crystal's tunnelling.", "Wavevectors q are in the reciprocal axes of the conventional cell.", "The remaining notes are on the crystal's structure and ground state.", "r²SCAN puts Cu's and Ag's filled d levels too high, so such a compound's gap is typically 0.6 to 1.1 eV too narrow, and can close."], "caution": "Some of these results are doubtful; see the notes after them.", "structure": {"cell": {"a": 5.538, "c": 10.63}, "sites": [["Ag", "2a", 0, 0, 0], ["Zn", "4d", 0, 0.5, 0.25], ["Al", "2b", 0, 0, 0.5], ["S", "8i", 0.2292, 0.2292, 0.3711]], "relaxed_in": "r²SCAN", "starting_structure": "a calculated one from the Alexandria database"}, "values": {"conductivity_W_per_m_K": 1.8, "conductivity_by_axis_W_per_m_K": {"a": 2.0, "b": 2.0, "c": 1.5}, "isotopically_pure_conductivity_W_per_m_K": 1.8, "conductivity_in_100_nm_grains_W_per_m_K": 1.2, "conductivity_by_axis_within_one_100_nm_grain_W_per_m_K": {"a": 1.3, "b": 1.3, "c": 1.0}, "frequency_below_which_heat_is_carried_in_100_nm_grains_cm-1": {"50%": 46, "90%": 125}, "percent_of_heat_by_the_lowest_three_branches_in_100_nm_grains": 55, "lattice_thermal_diffusivity_mm2_per_s": 0.92, "isochoric_heat_capacity_MJ_per_m3_K": 1.97, "heat_carriers": {"median_free_path_nm": 37, "median_speed_km_per_s": 2.2, "median_lifetime_ps": 18, "percent_of_heat_capacity_that_carries_half_the_heat": 0.36}, "frequency_below_which_heat_is_carried_cm-1": {"50%": 31, "90%": 111}, "percent_of_heat_by_frequency_cm-1": {"0 to 20": 26, "20 to 40": 35, "40 to 60": 9, "60 to 80": 8, "80 to 100": 8, "100 to 120": 6, "120 to 140": 3, "over 140": 5}, "percent_of_heat_by_branch": {"1": 34, "2": 25, "3": 11, "4": 6, "5": 6, "6": 3, "7 to 24": 14}, "modes_that_carry_the_most_heat": [{"branch": 2, "at": "q = (1/11, 0, 0)", "equivalent_wavevectors": 4, "frequency_cm-1": 16, "speed_km_per_s": 2.9, "lifetime_ps": 120, "percent_of_heat": 8.9}, {"branch": 1, "at": "q = (1/11, 0, 0)", "equivalent_wavevectors": 4, "frequency_cm-1": 15, "speed_km_per_s": 2.7, "lifetime_ps": 93, "percent_of_heat": 6.0}, {"branch": 1, "at": "q = (1/11, 0, 1/5)", "equivalent_wavevectors": 8, "frequency_cm-1": 17, "speed_km_per_s": 2.0, "lifetime_ps": 82, "percent_of_heat": 5.4}, {"branch": 3, "at": "q = (1/11, 0, 0)", "equivalent_wavevectors": 4, "frequency_cm-1": 27, "speed_km_per_s": 4.8, "lifetime_ps": 18, "percent_of_heat": 3.7}, {"branch": 3, "at": "q = (0, 0, 1/5)", "equivalent_wavevectors": 2, "frequency_cm-1": 31, "speed_km_per_s": 4.5, "lifetime_ps": 31, "percent_of_heat": 3.4}, {"branch": 1, "at": "q = (1/11, 1/11, 0)", "equivalent_wavevectors": 4, "frequency_cm-1": 16, "speed_km_per_s": 2.0, "lifetime_ps": 100, "percent_of_heat": 3.2}, {"branch": 1, "at": "q = (1/11, 1/11, 1/5)", "equivalent_wavevectors": 8, "frequency_cm-1": 22, "speed_km_per_s": 2.1, "lifetime_ps": 52, "percent_of_heat": 3.2}, {"branch": 2, "at": "q = (1/11, 0, 1/5)", "equivalent_wavevectors": 8, "frequency_cm-1": 26, "speed_km_per_s": 2.8, "lifetime_ps": 20, "percent_of_heat": 2.5}], "heat_capacity_weighted_anharmonic_linewidth_percent_of_frequency": 4.8, "cubic_forces_at_classical_thermal_displacements_percent_of_harmonic": 29, "four_phonon_percent_of_heat_carrying_phonons_scattering": 35, "tunnelling_percent_of_conductivity": 9}, "ground_state": {"method": "r²SCAN", "program": "dft", "energy_above_hull_meV_per_atom": 13, "magnetic_order": "none"}, "notes_on_the_results": {"notes": ["The conductivity would be 62% higher without four-phonon scattering, and unchanged in the relaxation-time approximation.", "Our own correction for the longest sound waves, which phono3py's mesh samples poorly, gives 15% of the conductivity.", "Tunnelling isn't calculated again for the mean values without four-phonon scattering, with one isotope of each element and in grains, but is held at 0.17 W/(m K).", "By the fitted force constants, the lowest optical mode at Γ is 58 cm⁻¹, moving the atoms mostly perpendicular to c, with 54% of its kinetic energy on Ag, 31% on Zn and 15% on S; and the lowest mode of the waves that double the cell, at q = (1/2, 1/2, 0), is 49 cm⁻¹, moving the atoms mostly perpendicular to c, with 80% of its kinetic energy on Ag and 15% on S.", "At 600 K its phonons are strongly damped. Heat then also shifts their frequencies, which is left out, and can change the value by a third or more.", "A separate calculation of its harmonic spectrum, by frozen waves, found no imaginary mode at its own wavevectors."]}, "run_times": {"this_property": ["Drawing of randomly displaced supercells: 1 s on 4 vCPUs (AMD EPYC).", "r²SCAN single point, 68 runs: from 7 s (40 atoms, 9 k-points) to 20 s (40 atoms, 24 k-points) on 16 vCPUs (AMD EPYC), summing to 12 min.", "r²SCAN single point, 76 runs: from 11 s (24 atoms, 12 k-points) to 29 s (32 atoms, 12 k-points) on 4 vCPUs (AMD EPYC), summing to 24 min.", "r²SCAN DFPT permittivity and Born charges with their ground state (8 atoms, 5×5×5 k-mesh, further k-points of its own for the field's response): 10 s on 16 vCPUs (AMD EPYC).", "phono3py and FourPhonon, phonon Boltzmann transport with three-phonon scattering and randomly sampled four-phonon processes, after a fit of force constants to given forces (8 atoms, 1,210 three-phonon q-points): 3.0 min on 16 vCPUs (AMD EPYC).", "Together these used 5.6 vCPU-hours."]}}